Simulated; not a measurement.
{"formula": "Mg9In2Ga", "space_group": "P4/mmm", "property": "Bader charges", "method": {"name": "r²SCAN, with Bader's analysis of the density", "program": "our DFT code", "known_error": "In our tests on over 100 crystals, our DFT code's and VASP's mean charges of an element differed by 0.01 e in the median, and by about 0.3 e at most, in perchlorates, where our DFT code's match a calculation with all the electrons."}, "notes": ["Sites are numbered by element in the order of the structure's list, and are given only where an element's atoms differ by 0.05 e or more.", "A Bader charge is not an oxidation state: in a salt it's usually smaller, and in an alloy it also counts how the atoms share the space.", "Our own script averages the atoms' charges, and gives any maximum of the density on a bond between two like atoms of a non-metal or metalloid to those atoms.", "Electrons between the atoms, as in an electride, count as an atom's unless the density has a maximum there."], "values": {"mean_charges_e": {"Mg": 1.12, "In": -3.3, "Ga": -3.51}, "charges_of_unlike_sites_e": {"Mg1": 0.8, "Mg2": 1.13, "Mg3": 1.18, "Mg4": 1.17}, "mean_basin_volumes_Å3": {"Mg": 10.8, "In": 54.6, "Ga": 51.4}}, "structure": {"cell": {"a": 4.415, "c": 13.232}, "sites": [["Mg", "1a", 0, 0, 0], ["Mg", "2e", 0, 0.5, 0.5], ["Mg", "2g", 0, 0, 0.3296], ["Mg", "4i", 0, 0.5, 0.1588], ["In", "2h", 0.5, 0.5, 0.33], ["Ga", "1c", 0.5, 0.5, 0]], "relaxed_in": "r²SCAN", "starting_structure": "a calculated one from the Alexandria database"}, "ground_state": {"method": "r²SCAN", "program": "our DFT code", "energy_above_hull_meV_per_atom": 17, "magnetic_order": "none"}, "run_times": {"this_property": ["Our DFT code, r²SCAN single point with Bader charges (12 atoms, 384 k-points): 25 s on 4 vCPUs (AMD EPYC)."]}}